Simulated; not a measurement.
{"film": "amorphous In₂O₃", "defect": "one added H", "method": "Plane-wave PAW DFT in VASP 6.6.1, with the potentials In_d, Ga_d_GW, Zn, O and H, at 450 eV, in a periodic amorphous cell of about 72 metal atoms, made self-consistent at the one k-point (¼, ¼, ¼). Each run begins with a rough one in PBEsol, which in a charged cell gives a BRMIX warning, as it starts from neutral atoms. Every run is a single point at a structure that r²SCAN relaxed in our DFT code, in a cell that a learned potential had quenched. A defect's structure is a minimum from a search about one site. It needn't be the lowest there, nor its charge the stable one. The cell has one defect for about 100 O, and a uniform background cancels any charge. Its O are matched to the perfect film's by the least movement, which also names any vacant site, and a distance from the defect is from the nearest of that site and its H. The O K edge is the absorption of X-rays by one O's 1s electron, in the dipole approximation, as the mean of three polarisations. The cell is made self-consistent, without spin, with a whole 1s electron or half of one taken from that O and from the cell, in the meta-GGA r²SCAN or LAK. With that density held, the empty levels are found at four special k-points. A line's energy is its level, plus the cost in total energy of the whole hole in the same functional, plus one constant for each method, which puts crystalline ZnO's highest peak at 537.6 eV, the median of seven published spectra, which span 1.1 eV. Lines are Gaussians, 1 eV wide at half height, and there are no vibrations or excitations of a second electron. Everything is for 528 to 548 eV. The edge is where the cross-section first reaches 0.25 Mb, the mean energy is weighted by it, and a peak is a maximum that stands out by 3% of the highest. An initial-state shift is the depth of r²SCAN's 1s level with no hole, less the mean in the perfect cell. For that, the levels of the half of the atoms that lie furthest from the defect are aligned with the perfect cell's. The O is the hydroxyl's, or at a vacancy the one within 4 Å whose level the vacancy changes most, up or down. It's compared with the O at the same site of the perfect film. A film's spectrum would be the mean over all its O. The initial-state shifts aren't corrected for the charged defect's periodic images or background. In, Ga and Zn count as bonded to O within 2.65, 2.35 and 2.5 Å, and to H within 2.45, 2.2 and 2.25, and H to O within 1.3.", "film's_making": "The film is modelled by 7 cubic, periodic and stoichiometric cells of 180 atoms, with no surface and no hydrogen of their own. A learned potential cooled each from a melt, at 30 K/ps from 1,900 to 700 K, at no pressure. Most compositions were cooled more slowly, but those like this one then tend to crystallise. 5 more of this film's cells were dropped for beginning to crystallise. r²SCAN relaxed the cells to zero pressure, though a cube keeps a shear stress of about 1 GPa, and aged them: it put a vacancy (neutral, and +2) or a proton at each O, or a hydride beside each metal atom, relaxed, undid that and relaxed again, and kept any form that was over 0.04 eV lower with no O–O or metal–metal bond. A wider search can still find lower ones. A sputtered or ALD film isn't made so, and its structure may differ.", "known_errors": "At three sites in r²SCAN with a whole hole, a 3×3×3 mesh in place of the four k-points changed the cross-section by 1% on average, and moved the edge and peaks by at most 0.1 eV, though a faint peak can come or go. No larger cell was tried, and no second code has repeated a spectrum.", "lab_check": "Six measured peaks of crystalline β-Ga₂O₃, In₂O₃ and Mg(OH)₂ were compared with our nearest ones. On the scale that we had fixed beforehand, from the highest peaks of ZnO and MgO, r²SCAN's with a whole hole were 1.0 eV off on average, or 30% of the peaks' spacing, which misses our bar of 15%. That matched different peaks of MgO, so after seeing the spectra we set the scale here on ZnO alone. On it the miss is 0.5 eV (15%) with a whole hole in either functional, which is no fresh test. Half a hole does as well on the oxides, but gives no separate first peak in the hydroxide. The heights weren't checked, and we found no measured spectrum of a film like these or of a defect.", "series": "O K edges: added H atoms in amorphous In₂O₃", "cell": {"name": "cell 5, site 153", "atoms_with_no_defect": "In72 O108", "side_Å": 13.43, "film's_density_g/cm³": 6.77}, "charge": "+1", "hydrogen_is": "a hydroxyl", "atoms_within_4_Å_of_the_defect_or_described_below,_by_their_numbers_in_this_cell,_xyz_in_Å": "H 180: 0.00 0.00 0.00; O 153: -0.13 -0.71 0.66; O 179: 1.01 1.61 0.04; In 20: 1.39 0.57 1.84; O 82: 1.98 -1.15 -0.99; In 3: 0.11 -2.45 -1.03; In 63: -2.22 -1.36 0.70; O 106: -1.69 -1.41 -1.70; In 71: -0.68 2.70 0.53; In 40: 2.23 0.96 -1.48; O 178: -0.18 1.92 2.43; O 84: 0.71 0.84 -2.92; O 81: -3.32 0.31 -0.06; O 88: -1.17 -3.24 0.55; O 113: -1.62 2.81 -1.32; O 141: -1.89 -1.14 2.88; In 53: -0.68 -0.74 -3.55; O 104: 3.24 -0.56 1.81; In 21: 2.82 -2.41 0.88; O 132: 1.08 -0.58 3.67; In 36: -3.25 1.38 -1.85", "O": "atom 153", "is": "a hydroxyl's O", "neighbours_(and_how_many_O_each_metal_has)": "In at 2.19 Å (6 O), In at 2.32 Å (6 O), In at 2.43 Å (7 O); H at 0.976 Å", "from_the_defect_Å": 0.98, "in_the_perfect_film": "In at 2.17 Å (6 O), In at 2.18 Å (6 O), In at 2.29 Å (6 O), In at 2.37 Å (6 O)", "moved_from_there_Å": 0.56, "initial-state_shift_in_r²SCAN_eV": 0.65, "of_which_the_change_from_the_perfect_film_eV": 1.1, "absorption_in_the_perfect_film": {"cross-section_in_Mb_at_every_0.5_eV_from_528_eV": {"r²SCAN, whole hole": "0.00 0.00 0.00 0.01 0.05 0.11 0.23 0.40 0.63 0.90 1.01 0.82 0.53 0.40 0.47 0.56 0.60 0.65 0.76 0.91 0.89 0.79 0.74 0.68 0.58 0.46 0.38 0.34 0.31 0.29 0.27 0.27 0.28 0.29 0.29 0.28 0.29 0.32 0.35 0.39 0.40", "r²SCAN, half a hole": "0.00 0.00 0.02 0.05 0.10 0.19 0.30 0.46 0.69 0.98 1.07 0.86 0.58 0.51 0.58 0.60 0.61 0.71 0.96 1.08 1.01 0.98 0.98 0.92 0.75 0.58 0.49 0.44 0.39 0.35 0.33 0.33 0.34 0.33 0.31 0.31 0.33 0.36 0.40 0.42 0.42", "LAK, whole hole": "0.00 0.00 0.00 0.02 0.06 0.13 0.24 0.40 0.62 0.88 0.97 0.79 0.54 0.41 0.46 0.54 0.57 0.61 0.73 0.89 0.85 0.75 0.71 0.66 0.56 0.46 0.37 0.34 0.31 0.29 0.26 0.26 0.27 0.29 0.28 0.28 0.30 0.32 0.35 0.38 0.39"}, "peaks_in_eV_(and_Mb)": {"r²SCAN, whole hole": "532.9 (1.02), 537.7 (0.93)", "r²SCAN, half a hole": "532.9 (1.08), 537.4 (1.08)", "LAK, whole hole": "532.9 (0.98), 537.6 (0.90)"}, "edge_eV": {"r²SCAN, whole hole": 531.06, "r²SCAN, half a hole": 530.79, "LAK, whole hole": 531.04}, "mean_energy_eV": {"r²SCAN, whole hole": 538.07, "r²SCAN, half a hole": 538.08, "LAK, whole hole": 538.07}}, "absorption_with_the_defect": {"cross-section_in_Mb_at_every_0.5_eV_from_528_eV": {"r²SCAN, whole hole": "0.00 0.00 0.00 0.00 0.00 0.00 0.00 0.01 0.04 0.10 0.23 0.42 0.71 1.02 1.12 0.97 0.94 0.90 0.79 0.75 0.79 0.84 0.85 0.78 0.70 0.69 0.70 0.65 0.61 0.54 0.45 0.39 0.35 0.32 0.31 0.34 0.39 0.39 0.36 0.36 0.35", "r²SCAN, half a hole": "0.00 0.00 0.00 0.00 0.00 0.00 0.01 0.03 0.07 0.15 0.24 0.37 0.57 0.80 0.84 0.71 0.75 0.88 0.87 0.83 0.84 0.92 0.97 0.92 0.88 0.89 0.90 0.90 0.86 0.76 0.65 0.56 0.47 0.40 0.40 0.45 0.46 0.43 0.42 0.41 0.39", "LAK, whole hole": "0.00 0.00 0.00 0.00 0.00 0.00 0.00 0.01 0.04 0.09 0.21 0.39 0.67 1.03 1.19 1.04 0.93 0.89 0.76 0.70 0.73 0.79 0.81 0.77 0.70 0.67 0.68 0.64 0.60 0.54 0.45 0.39 0.36 0.33 0.31 0.33 0.37 0.39 0.36 0.35 0.36"}, "peaks_in_eV_(and_Mb)": {"r²SCAN, whole hole": "534.9 (1.13), 538.8 (0.85), 546.2 (0.39)", "r²SCAN, half a hole": "534.8 (0.86), 536.7 (0.89), 539.0 (0.97), 545.8 (0.47)", "LAK, whole hole": "534.9 (1.19), 538.9 (0.81), 546.3 (0.39)"}, "edge_eV": {"r²SCAN, whole hole": 533.06, "r²SCAN, half a hole": 533.06, "LAK, whole hole": 533.12}, "mean_energy_eV": {"r²SCAN, whole hole": 539.19, "r²SCAN, half a hole": 539.76, "LAK, whole hole": 539.19}}, "change_from_the_perfect_film_eV": {"edge": {"r²SCAN, whole hole": 1.99, "r²SCAN, half a hole": 2.27, "LAK, whole hole": 2.09}, "mean energy": {"r²SCAN, whole hole": 1.12, "r²SCAN, half a hole": 1.68, "LAK, whole hole": 1.12}}, "run_times": ["r²SCAN ground state, with core levels and field gradients, in VASP, 2 runs (180 to 181 atoms): 841 to 911 s each on 16 vCPUs (AMD EPYC).", "r²SCAN single point with a core hole, and its absorption at that density, in VASP, 2 runs (180 to 181 atoms): 2,066 to 2,283 s each on 16 vCPUs (Intel Xeon).", "r²SCAN single point with half a core hole, and its absorption at that density, in VASP, 2 runs (180 to 181 atoms): 2,118 to 2,218 s each on 16 vCPUs (AMD EPYC).", "LAK single point with a core hole, and its absorption at that density, in VASP, 2 runs (180 to 181 atoms): 2,250 to 3,301 s each on 16 vCPUs (AMD EPYC, Intel Xeon).", "LAK ground state, with core levels and field gradients, in VASP, 2 runs (180 to 181 atoms): 540 to 690 s each on 16 vCPUs (Intel Xeon)."]}